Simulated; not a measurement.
{"formula": "Cu2SnF8", "space_group": "C2/m", "property": "lattice thermal conductivity", "of": {"temperature_K": 600}, "method": {"name": "the phonons' Boltzmann equation with three-phonon, four-phonon and isotope scattering but none by spins, and wave-like tunnelling between branches, on forces from r²SCAN", "program": "The DFT code, phono3py 4.13 and FourPhonon 1.3, with our own scripts for the force constants", "known_error": "In our tests near 300 K, some in PBEsol, crystals that were too anharmonic for this method or had imaginary modes came out at 0.3 to 4 times the measured value."}, "notes": ["The crystal is taken as perfectly ordered, and any mixing of its elements on one kind of site, as in a solid solution, would usually lower the conductivity, and greatly if their masses differ widely.", "The forces are those of the antiferromagnetic state that was calculated, at 0 K. Heat that the spins carry is left out, and so is their scattering of phonons. That scattering would lower the lattice's part, above all where the spins are disordered. In our test at 300 K, MnF₂, MnO and MnTe, and NiO and Fe₂O₃ with a U, came out at 0.7 to 1.4 times their measured conductivities, but Cr₂O₃ at 3.4 times.", "An element's sites are numbered in the order in which the structure lists them.", "Wavevectors q are in the reciprocal axes of the conventional cell.", "The values leave out spin–orbit coupling.", "The remaining notes are on the crystal's structure and ground state.", "r²SCAN can choose the wrong magnetic order, or give one to a crystal that really has none."], "caution": "Some of these results are doubtful; see the notes after them.", "values": {"conductivity_W_per_m_K": null}, "structure": {"cell": {"a": 8.856, "b": 6.785, "c": 4.556, "beta": 92.6}, "sites": [["Cu", "4i", 0.3836, 0, 0.7397], ["Sn", "2a", 0, 0, 0], ["F", "4i", 0.1692, 0, 0.7283], ["F", "4i", 0.4079, 0, 0.2524], ["F", "8j", 0.1105, 0.2051, 0.2284]], "relaxed_in": "r²SCAN", "starting_structure": "a calculated one from the Alexandria database"}, "ground_state": {"method": "r²SCAN", "program": "dft", "energy_above_hull_meV_per_atom": 49, "magnetic_order": "antiferromagnetic"}, "notes_on_the_results": {"notes": ["The conductivity isn't settled, since at 600 K the calculated widths of its phonons are on average 20.4% of their frequencies, counting none as over 100%, and we trust this perturbation theory only up to 8%. Without four-phonon scattering, whose calculated rates are unsure once they are so high, the mean width would be 12.7%. The fitted force constants give no imaginary phonon.", "The solution itself came to 1.32 W/(m K), as a mean over directions. That and the figures below may be far off, and count as no values. In our tests, crystals that were too anharmonic mostly came out at 0.4 to 0.9 times their measured conductivities, but CuI at 4 times. The force constants were fitted to the forces in 64 randomly displaced supercells, with Born charges found by perturbation theory with PBEsol+U, on the crystal as relaxed in that, with a U of 7 eV on Cu.", "By direction, the solution came to 1.45 W/(m K) along a, 1.56 along b and 0.96 along c, and its principal values are 0.94, 1.47 and 1.56. The lowest lies 10° from the normal to a and b.", "The heat capacity is 3.18 MJ/(m³ K). In displacements as large as classical thermal motion's, the cubic forces are 29% of the harmonic ones. The strongest bonds set that figure, which says little of a loosely held atom. Over all the modes, most of which carry little heat, the phonons' widths are on average 20.4% of their frequencies, and would be 12.7% without four-phonon scattering. Four-phonon collisions make 33% of the scattering of those that carry the heat.", "Half of the heat is carried by phonons below 46 cm⁻¹, and nine tenths below 303, in a spectrum that reaches 638 and whose widest gap runs from 382 to 422. Half is carried by free paths of over 4.0 nm, in modes that hold 0.85% of the heat capacity. Half is carried by phonons that are faster than 2.2 km/s, and half by those that live longer than 1.6 ps. These medians follow whichever modes still carry the heat, so more scattering can raise them.", "By frequency, in steps of 50 cm⁻¹ from zero, the shares of the heat are 54, 23, 5, 3, 3, 2, 1, 0, 1 and 3%, with 5% above 500. By branch, counted from the lowest at each wavevector, the first 6 carry 30, 28, 15, 3, 3 and 2%, and the other 27 together 20%.", "These are the 8 modes with the largest shares of the heat on this mesh of 770 wavevectors, each with its number of equivalent wavevectors, its frequency, speed and lifetime, and their joint share: branch 1 at q = (0, 0, 1/11), ×2, 11 cm⁻¹, 2.6 km/s, 30 ps, 4.0%; branch 1 at q = (0, 1/7, 1/11), ×4, 19 cm⁻¹, 2.6 km/s, 11 ps, 2.6%; branch 2 at q = (1/5, 0, 0), ×2, 16 cm⁻¹, 2.2 km/s, 23 ps, 2.4%; branch 1 at q = (1/5, 0, 0), ×2, 11 cm⁻¹, 1.9 km/s, 26 ps, 2.2%; branch 2 at q = (0, 1/7, 0), ×2, 16 cm⁻¹, 2.4 km/s, 19 ps, 2.2%; branch 2 at q = (0, 0, 1/11), ×2, 12 cm⁻¹, 1.8 km/s, 35 ps, 2.1%; branch 3 at q = (1/5, 0, 0), ×2, 36 cm⁻¹, 4.7 km/s, 3.7 ps, 1.9%; branch 1 at q = (0, 1/7, 0), ×2, 12 cm⁻¹, 1.6 km/s, 31 ps, 1.8%. The modes nearest Γ also stand for the longer waves that the mesh misses, so their shares, and those of the lowest frequencies, depend on the mesh. The four-phonon rates are sampled at random, so the lifetime and share of a mode that is scattered mostly that way can be far off.", "It would be 30% higher without four-phonon scattering, the same with one isotope of each element, and the same by relaxation times, which treat every collision as resisting the flow. Tunnelling between modes gives 47% of it, or 0.62 W/(m K), which is left out of the shares of the heat above. Our own correction for the longest sound waves, which phono3py's mesh samples poorly, gives 7% of the conductivity. In grains of 100 nm, whose walls scatter every phonon, it is 1.24 W/(m K), or 94% as much. That includes 0.62 W/(m K) of tunnelling, which was calculated again with the walls' scattering added to the modes' widths. Of the heat in those grains, tunnelling aside, half is carried below 52 cm⁻¹ and nine tenths below 344, and the lowest three branches carry 69%. With tunnelling, the conductivity within such a grain is 1.34 W/(m K) along a, 1.49 along b and 0.90 along c. Tunnelling isn't calculated again for the mean values without four-phonon scattering and with one isotope of each element, but is held at 0.62 W/(m K).", "By the fitted force constants, the lowest optical mode at Γ is 74 cm⁻¹, with 93% of its kinetic energy on F (48% on F3 and 26% on F2); and the lowest mode of the waves that double the cell, at q = (0, 0, 1/2), is 35 cm⁻¹, with 100% of its kinetic energy on F (50% on F3 and 38% on F1). Under 40 cm⁻¹ the fit can be off by tens of cm⁻¹, and can hide a weak instability. A mode can be low because its atoms are heavy, so these shares needn't show which atom is held most loosely.", "At 600 K its phonons are strongly damped. Heat then also shifts their frequencies, which is left out, and can change the value by a third or more.", "A separate calculation of its harmonic spectrum, by frozen waves, found no imaginary mode at its own wavevectors.", "The remaining notes are on the crystal's structure and ground state.", "Without a U, the gap in r²SCAN of a compound with moments on an open d shell can be several times too narrow."]}, "run_times": {"this_property": ["Drawing of randomly displaced supercells: 2 s on 4 vCPUs (AMD EPYC).", "r²SCAN single point, 68 runs (spin-polarised): from 21 s (66 atoms, 2×2×2 k-mesh) to 87 s (110 atoms, 12 k-points) on 16 vCPUs (AMD EPYC), summing to 50 min.", "PBEsol+U single point, 4 runs (22 atoms, spin-polarised): from 10 s (24 k-points, light settings) to 17 s (32 k-points) on 4 vCPUs (AMD EPYC), summing to 52 s.", "PBEsol+U single point (22 atoms, 144 k-points, spin-polarised): 15 s on 16 vCPUs (AMD EPYC).", "PBEsol+U search for the lowest filling of the orbitals, 2 runs (22 atoms, 18 k-points, spin-polarised, light settings): 8 to 58 s each on 4 vCPUs (AMD EPYC).", "PBEsol+U relaxation (22 atoms, 32 k-points, spin-polarised, 8 steps): 20 s on 16 vCPUs (AMD EPYC).", "PBEsol+U single point with band energies, 3 runs (22 atoms, 144 k-points, spin-polarised): from 16 s (bands at 20 k-points) to 24 s (bands at 94 k-points) on 16 vCPUs (AMD EPYC), summing to 58 s.", "PBEsol+U DFPT permittivity and Born charges with their ground state (22 atoms, 36 k-points, further k-points of its own for the field's response, spin-polarised): 27 s on 16 vCPUs (AMD EPYC).", "phono3py and FourPhonon, phonon Boltzmann transport with three-phonon scattering and randomly sampled four-phonon processes, after a fit of force constants to given forces (11 atoms, 770 three-phonon q-points): 5.7 min on 16 vCPUs (Intel Xeon).", "Together these used 16 vCPU-hours."]}}